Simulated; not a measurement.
{"formula": "HfTi2TaN4", "space_group": "P2/m", "property": "relaxed structure and formation energy", "method": {"name": "r²SCAN", "program": "dft", "known_error": "On compounds other than oxides and halides in our tests, it missed measured formation enthalpies by 0.06 eV per atom and volumes by 1.6% on average. Its competing phases and elements may have used any of our builds. Put on one zero, their energies agreed within 0.13 meV per atom in nine of ten, but about one magnetic run in fifty ended in another state."}, "notes": ["A learned potential took the relaxation's first steps, and DFT finished it. No distortion of lower symmetry was looked for, except any that an order of spins or orbitals brings, so the crystal may be unstable against one.", "The values with spin–orbit coupling rest on a further run, with no atom moved. All the others leave it out.", "The hull is built from a list of measured and predicted phases of these elements, in the same method. Most of those were relaxed by a learned potential and then loosely by DFT, which in a few left the potential's cell as it was.", "In our tests the cohesive energies of 22 transition metals missed by 0.4 eV per atom on average, and a compound carries its elements' errors in proportion.", "The states at the Fermi level are averaged over about 0.1 eV.", "A label such as Ti1 counts that element's sites, in the structure's order.", "The formation energy is relative to hcp Hf, ω-Ti (lower in r²SCAN than its usual form), bcc Ta and N₂ molecules.", "Our list of phases has no other structure of this formula, so none was compared."], "values": {"formation_energy_eV_per_atom": -1.69, "energy_above_hull_meV_per_atom": 101, "cohesive_energy_eV_per_atom": 7.04, "band_gap_eV": 0.0, "states_at_fermi_level_per_eV_per_atom": 0.41, "unenhanced_sommerfeld_coefficient_mJ_per_K2_per_mol_of_atoms": 0.96, "density_g_per_cm3": 10.27, "volume_Å3_per_atom": 10.33, "magnetic_order": "none", "formation_energy_with_spin_orbit_eV_per_atom": -1.686, "band_gap_with_spin_orbit_eV": 0.0, "states_at_fermi_level_with_spin_orbit_per_eV_per_atom": 0.41, "dimensions_of_bonding": 3, "is_polar": false, "nearest_neighbours_Å": {"Ti–N": 2.14, "Ta–N": 2.19, "Hf–N": 2.21}, "neighbours": {"Hf": "6 N at 2.21 Å, 6 Ti at 3.08 Å, 2 Hf at 3.08 Å and 4 Ta at 3.08 Å [HfN₆ octahedron]", "Ti1": "6 N at 2.16 Å, 2 Ta at 3.08 Å, 4 Hf at 3.08 Å and 6 Ti at 3.08 Å [TiN₆ octahedron]", "Ti2": "6 N (2 at 2.14 and 4 at 2.15 Å), 2 Hf at 3.08 Å, 4 Ta at 3.08 Å and 6 Ti at 3.08 Å [TiN₆ octahedron]", "Ta": "6 N at 2.19 Å, 6 Ti at 3.08 Å, 2 Ta at 3.08 Å and 4 Hf at 3.08 Å [TaN₆ octahedron]", "N1": "3 Ti (1 at 2.14 and 2 at 2.16 Å), 2 Ta at 2.19 Å and 1 Hf at 2.21 Å", "N2": "3 Ti (2 at 2.15 and 1 at 2.16 Å), 1 Ta at 2.19 Å and 2 Hf at 2.21 Å"}, "lowest_mixture_of_other_formulas": [{"formula": "TiN", "space_group": "Fm-3m", "share_of_atoms": 0.5, "formation_energy_eV_per_atom": -1.943, "structure_is_from": "the Materials Project"}, {"formula": "HfN", "space_group": "P6_3/mmc", "share_of_atoms": 0.25, "formation_energy_eV_per_atom": -1.918, "structure_is_from": "OQMD"}, {"formula": "TaN", "space_group": "P-62m", "share_of_atoms": 0.25, "formation_energy_eV_per_atom": -1.359, "structure_is_from": "the Materials Project"}], "energy_above_that_mixture_meV_per_atom": 101}, "structure": {"cell": {"a": 5.327, "b": 3.083, "c": 5.34, "beta": 109.56}, "sites": [["Hf", "1a", 0, 0, 0], ["Ti", "1e", 0.5, 0.5, 0], ["Ti", "1g", 0.5, 0, 0.5], ["Ta", "1f", 0, 0.5, 0.5], ["N", "2m", 0.2578, 0, 0.7498], ["N", "2n", 0.2588, 0.5, 0.2554]], "relaxed_in": "r²SCAN", "before_relaxation": {"source": "a calculated one from the Alexandria database", "space_group": "P2/m", "cell": {"a": 5.35, "b": 3.092, "c": 5.372, "beta": 109.64}, "sites": [["Hf", "1a", 0, 0, 0], ["Ti", "1e", 0.5, 0.5, 0], ["Ti", "1g", 0.5, 0, 0.5], ["Ta", "1f", 0, 0.5, 0.5], ["N", "2m", 0.2577, 0, 0.7505], ["N", "2n", 0.2579, 0.5, 0.2553]]}}, "notes_on_the_results": {"notes": ["Through its 6 N, Hf shares edges with 2 Hf, 6 Ti and 4 Ta, and corners with 6 Ti. Through its 6 N, Ti1 shares edges with 4 Hf, 6 Ti and 2 Ta, and corners with 6 Ta. Through its 6 N, Ti2 shares edges with 2 Hf, 6 Ti and 4 Ta, and corners with 6 Hf. Through its 6 N, Ta shares edges with 4 Hf, 6 Ti and 2 Ta, and corners with 6 Ti.", "The HfN in the mixture lies 39 meV per atom below a measured form, which is in space group Fm-3m (COD 1539063).", "No lower state came from starting with parallel or opposed spins."]}, "run_times": {"relaxation_and_ground_state": ["The learned potential PET-MAD, first guess at the structure, which DFT may not use (8 atoms): 14 s on 4 vCPUs (AMD EPYC).", "r²SCAN single point, 7 runs (8 atoms): from 8 s (420 k-points, light settings) to 18 s (384 k-points, spin-polarised, light settings) on 4 vCPUs (AMD EPYC), summing to 88 s.", "r²SCAN single point, 5 runs: from 8 s (8 atoms, 1,008 k-points) to 27 s (16 atoms, 192 k-points, spin-polarised, light settings) on 16 vCPUs (AMD EPYC), summing to 82 s.", "r²SCAN relaxation, 2 runs (8 atoms): 13 s (1,008 k-points, 4 steps) and 14 s (432 k-points, 6 steps) on 16 vCPUs (AMD EPYC).", "r²SCAN single point with band energies (8 atoms, 540 k-points, bands at 684 k-points): 14 s on 16 vCPUs (AMD EPYC).", "r²SCAN single point with density of states (8 atoms, 250 k-points, 2,000-point k-mesh for the density of states): 8 s on 16 vCPUs (AMD EPYC).", "r²SCAN+SOC single point with density of states (8 atoms, 250 k-points, 2,000-point k-mesh for the density of states): 28 s on 16 vCPUs (AMD EPYC).", "Together these used 49 vCPU-minutes."]}}